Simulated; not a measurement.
{"formula": "CeCoIn5", "space_group": "P4/mmm", "property": "relaxed structure and ground state", "method": {"name": "PBE", "program": "dft", "in_general": "The crystal is relaxed with density functional theory in a plane-wave PAW code, using PBE, a GGA functional, with spin. DFT starts from a learned potential's guess (PET-MAD or PET-OMat) where that lies near the starting structure, and from the starting structure too where the guess goes far. A few collinear magnetic orders are tried wherever a moment survives, and the relaxation keeps the starting symmetry unless such an order lowers it. All this is at 0 K, for perfectly ordered crystals, without zero-point energy, spin–orbit coupling, a Hubbard U or long-range dispersion forces."}, "notes": ["Ce's 4f electrons are in the valence. Functionals often place such levels poorly, and we haven't tested PBE on them."], "structure": {"cell": {"a": 4.643, "c": 7.562}, "sites": [["Ce", "1a", 0, 0, 0], ["Co", "1b", 0, 0, 0.5], ["In", "1c", 0.5, 0.5, 0], ["In", "4i", 0, 0.5, 0.3085]], "relaxed_in": "PBE", "starting_structure": "a measured one from the Crystallography Open Database", "before_relaxation": {"space_group": "P4/mmm", "cell": {"a": 4.601, "c": 7.54}, "sites": [["Ce", "1a", 0, 0, 0], ["Co", "1b", 0, 0, 0.5], ["In", "1c", 0.5, 0.5, 0], ["In", "4i", 0, 0.5, 0.3103]]}}, "values": {"volume_Å3_per_atom": 23.29, "density_g_per_cm3": 7.87, "formation_energy_eV_per_atom": -0.258, "band_gap_eV": 0.0, "magnetic_order": "ferromagnetic", "net_spin_moment_μB_per_formula_unit": 0.9, "largest_atomic_spin_moment_μB": 0.74}, "measured": ["Measured at an unlisted temperature: a = 4.601 Å and c = 7.540 Å (Izvestiya Akademii Nauk SSSR, Metally, page 213, 1989; COD 1524640). The relaxed volume is 2.1% larger. In the measured cell, the relaxed fractional coordinates put every atom within 0.02 Å of its measured place."], "notes_on_the_results": {"notes": ["Relaxed CeCoIn₅: space group P4/mmm, 7 atoms in the primitive cell, 23.29 Å³ per atom, 7.87 g/cm³", "Neighbours: Ce has 12 In (4 at 3.28 and 8 at 3.29 Å). Co has 8 In at 2.74 Å [cube]. In1 has 4 Ce at 3.28 Å and 8 In at 3.29 Å [cuboctahedron]. In2 has 2 Co at 2.74 Å, 7 In (1 at 2.90, 4 at 3.28 and 2 at 3.29 Å) and 2 Ce at 3.29 Å. The shortest Ce–Co distance is 3.78 Å.", "Formation energy: −0.258 eV per atom, from fcc Ce (space group Fm-3m), ferromagnetic hcp Co (space group P6_3/mmc) and tetragonal In (space group I4/mmm).", "Magnetism: ferromagnetic, with a net moment of 0.90 μB per formula unit (μ₀M = 0.064 T). The moments within atomic spheres, whose radii are about 0.4 of each atom's shortest bond and so grow with it, are Ce 0.74 μB.", "This is the lowest state found from eight collinear starts. On the structure relaxed from parallel spins, rougher runs with fewer k-points give the states these energies in meV per Ce, by the share of Ce–Ce pairs that are opposed: parallel, 0; half at 4.64 Å, all at 6.57 Å and none at 7.56 Å, +6.4; none at 4.64 Å, none at 6.57 Å and all at 7.56 Å, +6.8; all at 4.64 Å, none at 6.57 Å and none at 7.56 Å, +8.1. With the full k-points, and relaxed only where that promised a gain, the best other state lies 6.8 meV per Ce higher. The list leaves out further states, from +8.9 up.", "Band gap (PBE): none, so it is a metal. The density of states at the Fermi level, averaged over about 0.1 eV, is 0.98 per eV per atom. Its spin polarisation is 47%, in favour of the majority spin."]}, "run_times": {"this_calculation": ["PBE single point, 11 runs: from 7 s (7 atoms, 75 k-points, spin-polarised) to 1.7 min (14 atoms, 128 k-points, spin-polarised, light settings) on 4 vCPUs, summing to 8.0 min.", "PBE single point, 4 runs (spin-polarised): from 32 s (14 atoms, 288 k-points) to 1.9 min (7 atoms, 576 k-points) on 16 vCPUs, summing to 4.3 min.", "PBE relaxation (7 atoms, 256 k-points, spin-polarised, 5 steps): 63 s on 4 vCPUs (AMD EPYC).", "PBE single point with band energies (7 atoms, 576 k-points, bands at 138 k-points, spin-polarised): 34 s on 16 vCPUs (Intel Xeon).", "Together these used 1.9 vCPU-hours."]}}